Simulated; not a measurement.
{"defect": "a dangling bond on Ga, backed by three N", "passivant": "H", "place": "0.6 Å into the GaN from interface 1, the Ga face, (0001), of GaN under Si₃N₄", "stack": "Si₃N₄ on the polar faces of GaN", "series": ["one dangling bond's passivants (at H160, a dangling bond on Ga, backed by three N) in a stack of Si₃N₄ on the polar faces of GaN, by the passivant", "H on the dangling bonds in a stack of Si₃N₄ on the polar faces of GaN", "H, at the dangling bond that H160 leaves in a stack of Si₃N₄ on the polar faces of Al₀.₂₅Ga₀.₇₅N, and in stacks of the same bonding, by the channel's share of Al"], "model": "The clean cell has 292 atoms and is 11.5 × 11.5 Å in the plane. It repeats 12 Å of GaN and 11 Å of amorphous Si₃N₄, with no vacuum. In the plane the GaN has r²SCAN's lattice constant (a = 3.184 Å). The film is one small network of about 3.0 g/cm³, which stands in for the glass. 10% of its atoms are H, which its band edges and permittivity leave out. Interface 1 has 13 Ga–N bonds to the film. Interface 2 has seven N–Si bonds to the film, with three threefold N atoms left unbonded to it. Both faces' bonding was chosen by counting electrons, to fill every bond and to offset the crystal's polarisation. In r²SCAN the highest filled level, which lies mostly on N in the film, is 0.4 eV over the channel's valence edge. The cell has one twofold N atom, five fourfold N atoms and one fivefold Si atom. The cell is one of 48 networks that were annealed by switching bonds under a model of springs, with 21 H atoms on chosen sorts of site. The learned potential PET-MAD relaxed the lowest, and r²SCAN chose among eight for a low energy, a clean gap, a small field in the channel and a usual density. The cell was aged until 47 anneals and pushes with PET-MAD proposed nothing that r²SCAN put 0.01 eV lower. r²SCAN then relaxed its atoms and its period. A real interface has many local structures, and this is only one.", "method": "Plane-wave PAW DFT in our DFT code, with waves that fade out about a cutoff of 510 eV and end at 561, the one k-point (¼, ¼, ¼) and 0.01 eV of Gaussian smearing. The meta-GGA r²SCAN and the screened hybrid HSE06 each relaxed all the atoms, at a fixed lattice. The learned potential PET-MAD, which knows no charge, relaxed 12 starts of the bare defect and 13 with the passivant, and proposed their forms. Rough neutral single points, and then the relaxed states' orbitals, suggested which charges could be stable with the Fermi level between about 0.0 and 4.8 eV on HSE06's scale below. No charge past ±4 was tried, nor past ±2 in a cell that differs from the clean one only by an O atom or an added H. r²SCAN relaxed the likeliest forms, and any that were built by rule, with the charge +1, 0 or −1 when bare and 0 with the passivant. In each charge that the passivated one held, it also relaxed any new form among the lowest two that another learned potential found from those forms and 32 or more distortions. HSE06 relaxed the lowest of them, and further starts. Each charge's lowest state was then solved again with a free spin and a search for lower electronic states. A charge counts only if it stays at the defect, and its periodic images are removed by this study's own solution of Komsa and Pasquarello's model for layered dielectrics. The single points are only of the charges that HSE06 holds. So small a cell can't show a shallow level. A layer's band edges are calculated apart, in the same functional on a k-mesh, and lined up by the potential at its inner atoms. They are the bulk material's, and lack a thin layer's confinement, though a monolayer's are those of the lone sheet. A crystal's have r²SCAN's shift from spin–orbit coupling, which nothing else has, and a glass's lie in the tails of its bands. No energy has vibrations or temperature.", "known_errors": "Against 10 measured activation energies of H₂'s reaction with dangling bonds and of the H's loss, with zero-point terms, HSE06 was 0.35 eV off on average (16% of their size). That missed our marks, but beat predicting no change between like cases. The others' mean misses were: HISS 0.36 eV (17%), r²SCAN 0.39 eV (18%). At the Si and Ge of a channel, its barriers counted from H₂ in the gas were on average 0.33 eV too low (21%), and its energies to free an H atom 0.48 eV too high (18%). Some of the measured barriers count from H₂ dissolved in the oxide, which could move that first error by 0.1 eV (6%) either way. Those are all in Si, SiGe, SiC or SiO₂, and no other material's, passivant's or step's energy was checked. r²SCAN's anharmonic X–H stretches were on average 2.6% from 12 measured ones, some of them on free surfaces. That failed our check, as it did no better between like cases than predicting no change. Against 10 measured levels of dangling bonds at Si and SiC under SiO₂, HSE06 was 0.58 eV off on average (28% of the gap). That failed our check, as it did no better between like cases than predicting no change. On Si its +1/0 levels were on average 0.31 eV too low (28%), and its 0/−1 levels 0.13 eV too high (12%). On SiC those of a C adatom over a second-layer C, which may not be the measured centre, were 2.01 eV too high (62%). On the hollow site, which was tried afterwards, its +1/0 level was 0.43 eV too low (13%), and its 0/−1 level 0.92 eV too high (28%). Against 46 measured levels of main-group defects in bulk crystals, placed in the middle of such stacks' channels, HSE06 gave a value for 43, and was 0.13 eV off on average (7% of the gap). That missed our marks, but beat predicting no change between like cases. Against 24 measured levels of transition metals placed likewise, HSE06 was 0.18 eV off on average (13% of the gap). That passed our check. Against 9 measured levels in insulators, which are less surely assigned, HSE06 gave a value for 7, and was 0.54 eV off on average (8% of the insulator's calculated gap), mostly too low. That missed our marks, but beat predicting no change between like cases. Against 36 measured valence offsets at insulators, HSE06 was 0.73 eV off on average (36% of their size), mostly too low. That missed our marks, but beat predicting no change between like cases. HSE06's isotropic hyperfine couplings were a median of 22% from 9 measured ones. That missed our marks, but beat predicting no change between like cases. This stack's HSE06 barrier for holes from amorphous Si₃N₄ into GaN, at its (0001) face, is 0.10 eV (23%) over the median of 4 laboratories' measurements, which span 1.6 eV. This stack's HSE06 barrier for holes from GaN into amorphous Si₃N₄, at its (000-1) face, is 0.51 eV (11% of the latter layer's calculated gap) under the median of 2 laboratories' measurements. At the nitride's K centre (a dangling bond on Si with three N behind it), HSE06 had the neutral's spin on that Si, as measured, at 6 of 6 sites, and the measured negative U at 2 of 6 sites (with no value at 1). The mean of its two levels was 1.22 eV too low (27% of the gap). This is no independent check. A 4×4 k-mesh moved r²SCAN's formation energies of seven defects by up to 0.03 eV (about 1%) in a stack on Si that is 12 Å wide, and a Si vacancy's by 0.18 eV (about 5%) in one of 11 Å. The search for forms had one round unless the method says two, and it can miss a lower one, above all in a glass. After one round, a harder search put some charge over 0.1 eV lower in r²SCAN in 18 of 70 random defects, by 0.55 eV on average (19% of those formation energies) and up to 1.3. After two, a third round did so in 8 of 50 others, by 0.47 eV on average (23% of those formation energies) and up to 1.0. A state with fewer than two unpaired electrons had our DFT code's light search for lower electronic states, and its standard one lowered none of 180 such states. In 139 defects, VASP's r²SCAN levels on the same structures differed by 0.02 eV on average (0.8% of the first layer's HSE06 gap). In 73 cases drawn at random, a wider search from another seed found a passivated form over 0.1 eV lower in r²SCAN for 21, by up to 3.44 eV (74% of its binding energy). In 69 cases, VASP's r²SCAN binding energy on the same structures differed by 0.03 eV on average (0.5%).", "notes": ["The passivated site is the clean stack's own, which was built round this H.", "In each charge the search preferred forms in which the passivant stays as a cap on that atom. One with other bonds can be lower.", "At the valence edge the capped site is only metastable, as HSE06 puts it 2.88 eV over the bare defect and a separate proton. The energies given are the capped site's, and no form with the H as a proton beside the bare defect is counted.", "The lone interstitial: In HSE06's charge +1 it brings the new bonds N5–Ga50 and N65–H293.", "Where a charge has rebonded, that goes into its binding and reaction energies too.", "In HSE06 the valence band of amorphous Si₃N₄ reaches into the gap of GaN, to 0.53 eV, so a level or a Fermi level under that lies in that band.", "Bare: In HSE06's charge −1 every held start rebonded, so that the defect left the site at which it was made, or spread into the glass. A level to a charge that stayed includes that rearrangement, which needn't be undone when the carrier returns.", "With the passivant: No other charge was run, as no form had an orbital at the defect that could take one in that range. This cell can't show a shallow level.", "With the passivant: The defect may have further levels in its own layer's wider gap, since a charge whose orbital lies in the bands of GaN can't be kept on it here."], "conventions": "Edges, levels and orbitals count from each functional's own valence edge of GaN, where that layer comes nearest to the bare defect, though a lone interstitial inside that layer counts from the edge at its own place. A built-in field makes that edge vary with depth, which moves any energy that changes the charge. A binding energy is what it takes to remove the passivant, and a reaction energy is negative where passivation gives energy off. An energy at an edge or at mid-gap has the Fermi level there in GaN, and each defect in its lowest held charge. Atoms keep their numbers in the clean stack, added ones follow those, and z runs across the layers. Each near atom is at its periodic image nearest the defect, so a bond may cross the cell's edge. An IAO charge is an atom's charge in our DFT code's intrinsic atomic orbitals.", "band_edges_eV": {"HSE06": {"GaN": {"valence": 0.0, "conduction": 3.21}, "amorphous Si₃N₄": {"valence": 0.53, "conduction": 4.98}}, "HISS": {"GaN": {"valence": 0.0, "conduction": 4.06}, "amorphous Si₃N₄": {"valence": 0.43, "conduction": 5.71}}, "TASK": {"GaN": {"valence": 0.0, "conduction": 3.11}, "amorphous Si₃N₄": {"valence": 0.61, "conduction": 5.12}}, "r²SCAN": {"GaN": {"valence": 0.0, "conduction": 2.36}, "amorphous Si₃N₄": {"valence": 0.59, "conduction": 4.15}}, "G₀W₀ from HSE06, in the bulk crystal, on HSE06's scale, with no like correction to the defect's levels": {"known_error": "G₀W₀'s edges aren't shown to be better than the hybrids'. It has no vertex terms or vibrations, its gap of Si is 1.41 eV, or 26% over the 1.12 measured at room temperature, and a start from r²SCAN made seven crystals' gaps 6 to 15% narrower.", "GaN": {"valence": -0.8, "conduction": 3.11}}}, "binding_energy_eV": {"against a free H atom": {"with both in charge 0": {"HSE06": 3.48, "HISS": 3.57, "r²SCAN": 3.54}, "at the valence edge": {"HSE06": 0.83, "HISS": 0.45, "r²SCAN": 1.57}, "at mid-gap": {"HSE06": 2.44, "HISS": 2.48, "r²SCAN": 2.75}, "at the conduction edge": {"HSE06": 2.49, "HISS": 2.2, "r²SCAN": 2.8}}, "against interstitial H, as found at one place 4.9 Å into the GaN": {"at the valence edge, where HSE06 gives that the charge +1": {"HSE06": -2.88, "r²SCAN": -1.56}, "at mid-gap, where HSE06 gives that the charge +1": {"HSE06": 0.33, "r²SCAN": 0.8}, "at the conduction edge, where HSE06 gives that the charge +1": {"HSE06": 1.99, "r²SCAN": 2.03}}}, "reaction_energy_at_mid-gap_eV": {"exchanging atoms with H₂ molecules": {"HSE06": -0.17, "HISS": -0.22, "r²SCAN": -0.42}}, "effect on the gap of GaN": {"bare, it has a deep level in the gap, with a charge that has rebonded; with the passivant, it is neutral across the gap": ["HSE06", "HISS", "r²SCAN"]}, "lowest_held_charges_as_the_Fermi_level_rises_through_that_gap": {"bare": {"HSE06": ["+1", "−1"], "HISS": ["+1", "−1"], "TASK": ["+1", "−1"], "r²SCAN": ["+1", "−1"]}, "passivated": {"HSE06": ["0"], "HISS": ["0"], "r²SCAN": ["0"]}}, "charge_transition_levels_eV": {"bare": {"+1/0, which are never the lowest together in HSE06": {"HSE06": 2.65, "HISS": 3.12, "TASK": 2.13, "r²SCAN": 1.97}, "+1/−1": {"HSE06": 2.44, "HISS": 2.9, "TASK": 1.99, "r²SCAN": 1.8}, "0/−1, which are never the lowest together in HSE06": {"HSE06": 2.22, "HISS": 2.69, "TASK": 1.85, "r²SCAN": 1.63}}, "passivated": "No deep level was found."}, "agreement_of_the_functionals": {"spread_of_the_binding_energy_at_mid-gap": "0.31 eV, or 13% of HSE06's binding energy", "all_give_the_reaction_with_the_elements_one_sign": true, "all_give_one_effect_on_the_gap": true}, "bare_at_mid-gap_in_HSE06": [{"charge": "+1", "net_spin_moment_mu_B": 0, "atoms": [{"atom": "Ga137", "bonds_angstrom": {"N121": 1.865, "N132": 1.881, "N124": 1.884}, "bond_angles_degrees": [116.4, 119.1, 120.2], "iao_charge": 0.93, "iao_charge_in_the_clean_stack": 0.71}], "largest_move_of_a_host_atom_angstrom": {"within 5 Å": 0.46, "beyond": 0.09}, "included_correction_for_periodic_images_eV": 0.11}], "passivated_in_HSE06": [{"charge": "0", "net_spin_moment_mu_B": 0, "atoms": [{"atom": "Ga137", "bonds_angstrom": {"H160": 1.612, "N121": 1.947, "N124": 1.965, "N132": 1.968}, "bond_angles_degrees": [103.0, 105.4, 109.4, 109.8, 111.2, 118.1], "iao_charge": 0.72, "iao_charge_in_the_clean_stack": 0.71}, {"atom": "H160", "bonds_angstrom": {"Ga137": 1.612}, "iao_charge": -0.18, "iao_charge_in_the_clean_stack": -0.18}], "distances_across_the_defect_angstrom": {"Ga137–H160": 1.61}, "largest_move_of_a_host_atom_angstrom": {"within 5 Å": 0.0, "beyond": 0.0}, "included_correction_for_periodic_images_eV": 0.0, "near_atoms_angstrom": {"Ga137": [-0.13, -0.08, -0.79], "H160": [0.13, 0.08, 0.79], "N124": [0.28, 1.72, -1.48], "N132": [1.11, -1.42, -1.54], "N121": [-1.9, -0.61, -1.39], "Si201": [1.99, 0.3, 1.93], "N272": [2.49, -1.03, 0.9], "N157": [1.96, 2.09, 1.22], "Ga140": [2.05, 2.18, -0.88], "Ga139": [2.86, -0.88, -0.93], "Ga138": [-1.01, 3.02, -0.73], "Ga142": [-2.25, -2.4, -0.64], "H154": [1.09, -2.9, 1.48], "N241": [1.04, -0.57, 3.25], "N291": [-2.09, -0.24, 2.86], "N281": [-0.25, 1.7, 3.2], "Si203": [-0.59, 0.14, 3.63], "Ga109": [0.28, 1.71, -3.44], "Ga106": [-1.91, -0.6, -3.37]}}], "hydrogen's_vibrations_in_r²SCAN": {"charge": "0", "stretches_with_only_that_bond's_atoms_moving_per_cm": [{"bond": "Ga137–H160", "length_angstrom": 1.613, "with_H": {"harmonic": 1653, "anharmonic_fundamental": 1593}, "with_D": {"harmonic": 1178, "anharmonic_fundamental": 1146}}], "harmonic_modes_of_its_H_with_all_other_atoms_held_per_cm": [678, 769, 1654], "their_zero_point_energy_eV": {"H": 0.192, "D": 0.136}}, "binding_energy_in_a_second_code_eV": {"about": "r²SCAN single points on the same structures, against a free H atom, with both cells in charge 0 and no correction for their images.", "VASP 6.6.1": 3.53, "our DFT code": 3.54}, "run_times": ["r²SCAN relaxation in our DFT code, 26 runs (291 to 293 atoms): 60 to 903 s each on 16 vCPUs (AMD EPYC, Intel Xeon, Intel Xeon 6975P-C).", "search of the defect's forms with the learned potential PET-MAD, 4 runs (291 to 293 atoms): 215 to 725 s each on 16 vCPUs (AMD EPYC, Intel Xeon).", "r²SCAN single point with a search for lower states in our DFT code, 7 runs (291 to 293 atoms): 124 to 408 s each on 16 vCPUs (AMD EPYC, Intel Xeon).", "r²SCAN rough single points on the proposed forms in our DFT code, 10 runs (291 to 293 atoms): 87 to 339 s each on 16 vCPUs (AMD EPYC, AMD EPYC 9755, AMD EPYC 9R45, Intel Xeon).", "HSE06 relaxation in our DFT code (292 atoms): 520 s on 16 vCPUs (AMD EPYC).", "HSE06 single point with a search for lower states in our DFT code, 2 runs (292 atoms): 599 to 1,597 s each on 32 vCPUs (AMD EPYC, Intel Xeon).", "HSE06 relaxation in our DFT code, 3 runs (291 atoms): 26 to 31 s each on one H200.", "HSE06 single point with a search for lower states in our DFT code, 3 runs (291 atoms): 40 to 67 s each on one H200.", "HISS single point with a search for lower states in our DFT code, 3 runs (291 atoms): 64 to 103 s each on one H200.", "HISS single point with a search for lower states in our DFT code (292 atoms): 620 s on 32 vCPUs (AMD EPYC).", "TASK single point with a search for lower states in our DFT code, 4 runs (291 to 292 atoms): 135 to 560 s each on 16 vCPUs (AMD EPYC, Intel Xeon).", "relaxations with a learned potential, and not DFT, 7 runs (292 to 293 atoms): 7 to 16 s each on one shared H100.", "r²SCAN single point with a search for lower states in our DFT code (292 atoms): 13 s on one H100.", "HSE06 relaxation in our DFT code, 4 runs (292 to 293 atoms): 17 to 38 s each on one H100.", "HISS single point with a search for lower states in our DFT code (292 atoms): 63 s on one H100.", "r²SCAN displacements of hydrogen in our DFT code (292 atoms): 335 s on 16 vCPUs (AMD EPYC).", "r²SCAN relaxation in our DFT code, 9 runs (293 atoms): 12 to 22 s each on one H100.", "HSE06 single point with a search for lower states in our DFT code, 3 runs (293 atoms): 39 to 43 s each on one H100."]}